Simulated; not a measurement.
{"formula": "CaZn3V4O12", "space_group": "P-1", "property": "magnetic ground state among collinear orders", "method": {"name": "r²SCAN+U (U = 1 eV on V)", "program": "dft", "known_error": "On oxides and halides with a U in our tests, it told rightly whether a magnet has a net moment or is an antiferromagnet in 158 of 184, missed measured ordered moments by 0.3 μB on average, and gave an order to 10 of 11 that really have none. Its competing phases and elements may have used any of our builds. Put on one zero, their energies agreed within 0.13 meV per atom in nine of ten, but about one magnetic run in fifty ended in another state."}, "notes": ["The moments are spins alone, and a site's is that within a sphere whose radius is about 0.4 of its atom's shortest bond.", "A label such as V3 counts that element's sites, in the structure's order.", "The crystal's structure is within 0.1 Å of space group R-3.", "A U can give moments to a compound with one d electron that really has none, as it does the metal SrVO₃, and VO₂, whose ions really pair.", "With a U, an order of the d orbitals can distort a crystal far more than it really does."], "caution": "Some of these results are doubtful; see the notes after them.", "structure": {"cell": {"a": 6.355, "b": 6.359, "c": 6.374, "alpha": 109.54, "beta": 109.45, "gamma": 109.22}, "sites": [["Ca", "1a", 0, 0, 0], ["Zn", "1e", 0.5, 0.5, 0], ["Zn", "1f", 0.5, 0, 0.5], ["Zn", "1g", 0, 0.5, 0.5], ["V", "1b", 0, 0, 0.5], ["V", "1c", 0, 0.5, 0], ["V", "1d", 0.5, 0, 0], ["V", "1h", 0.5, 0.5, 0.5], ["O", "2i", 0.1063, 0.2888, 0.7994], ["O", "2i", 0.185, 0.4822, 0.3021], ["O", "2i", 0.1995, 0.8907, 0.7101], ["O", "2i", 0.2887, 0.7977, 0.1042], ["O", "2i", 0.3033, 0.181, 0.4834], ["O", "2i", 0.4808, 0.3034, 0.1828]], "relaxed_in": "r²SCAN+U (U = 1 eV on V)", "starting_structure": "a calculated one from the Open Quantum Materials Database"}, "values": {"magnetic_order": "ferromagnetic", "kind_of_order_is_decided_in_this_method": true, "net_moment_μB_per_formula_unit": 4.0, "magnetisation_T": 0.23, "site_moments_μB": {"V3": 0.83, "V4": 0.86, "V1": 0.83, "V2": 0.82, "O3": -0.04, "O4": -0.04, "O1": -0.04}, "list_of_orders": [{"order": "parallel spins", "energy_meV_per_magnetic_atom": 0}, {"order": "spins opposed in half of the V3–V4 pairs at 3.67 Å, half of the V1–V2 pairs at 3.67 Å, none of the V1–V3 pairs at 3.68 Å and none of the V2–V3 pairs at 3.68 Å", "energy_meV_per_magnetic_atom": 6.4}, {"order": "spins opposed in all of the V3–V4 pairs at 3.67 Å, none of the V1–V2 pairs at 3.67 Å, none of the V1–V3 pairs at 3.68 Å and none of the V2–V3 pairs at 3.68 Å", "energy_meV_per_magnetic_atom": 9.9}, {"order": "spins opposed in all of the V3–V4 pairs at 3.67 Å, all of the V1–V2 pairs at 3.67 Å, all of the V1–V3 pairs at 3.68 Å and all of the V2–V3 pairs at 3.68 Å", "energy_meV_per_magnetic_atom": 26}]}, "ground_state": {"method": "r²SCAN+U", "program": "dft", "energy_above_hull_meV_per_atom": 67}, "notes_on_the_results": {"notes": ["By their coarse meshes of k-points, the list's energies can be several meV off.", "The crystal's relaxation began in space group Im-3 with 20 atoms in the primitive cell, and didn't keep that symmetry.", "The pairs that O bridges at over 140° are V–O–V at 3.68 Å (142 to 147°).", "This is the lowest state found from 37 collinear starts. The list's distances and energies, per V, are from rougher runs with fewer k-points, on the structure relaxed from parallel spins. With the two compared states relaxed and with the full k-points, the best other state of short period (spins opposed in all of the V3–V4 pairs at 3.67 Å, none of V1–V2 at 3.67 Å, none of V1–V3 at 3.68 Å and none of V2–V3 at 3.68 Å) lies 9.6 meV per V higher. An order that turns over less often, as with two layers up and two down, or unevenly, as with one spin in four, lies closer to parallel spins, at +5.5 meV per V with the full k-points, but isn't counted as the best other state. The list leaves out further states, from +10.9 up.", "The electrons with a U may settle in several states, and this is the lowest that a search found in this cell. The orbitals with a U have less symmetry than the starting structure, and the atoms were free to follow. A run that starts from free atoms' orbitals, with high parallel spins, ends instead in a metal. That lies 25 meV per atom above the lowest state that a search of the orbitals finds, with both on a starting guess that a learned potential had relaxed and DFT hadn't."]}}